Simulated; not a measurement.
{"formula": "CaRuIrGa2", "space_group": "P4/nmm", "property": "magnetic ground state among collinear orders", "method": {"name": "r²SCAN", "program": "dft", "known_error": "On metals with no moment on V to Ni or in an f shell in our tests, it told rightly whether a magnet has a net moment or is an antiferromagnet in 4 of 7, gave moments to 7 of 18 that have no magnetic order, and made weak magnets' moments several times too large. Its competing phases and elements may have used any of our builds. Put on one zero, their energies agreed within 0.13 meV per atom in nine of ten, but about one magnetic run in fifty ended in another state."}, "notes": ["The moments are spins alone, and a site's is that within a sphere whose radius is about 0.4 of its atom's shortest bond.", "A label such as Ga2 counts that element's sites, in the structure's order.", "The values with spin–orbit coupling rest on a further run, with no atom moved and the spins started along c. All the others leave it out.", "The magnetic orders were compared without spin–orbit coupling, which is strong on Ru, and can change which is lowest.", "r²SCAN can give a metal moments that are too large, or that the real one lacks, and can choose the wrong order."], "caution": "Some of these results are doubtful; see the notes after them.", "values": {"magnetic_order": "ferromagnetic", "kind_of_order_is_decided_in_this_method": false, "net_moment_μB_per_formula_unit": 1.0, "magnetisation_T": 0.13, "site_moments_μB": {"Ru": 1.03, "Ga2": -0.04}, "spin_polarisation_at_fermi_level_percent": -13, "with_spin_orbit": {"sizes_of_spin_moments_μB": {"Ru": 1.03}, "net_spin_moment_μB_per_formula_unit": 1.03}, "without_it_on_the_same_k_points": {"sizes_of_spin_moments_μB": {"Ru": 1.04}, "net_spin_moment_μB_per_formula_unit": 1.02}, "list_of_orders": [{"order": "spins opposed in none of the Ru–Ru pairs at 2.89 Å and all at 10.84 Å", "energy_meV_per_magnetic_atom": -1.3}, {"order": "parallel spins", "energy_meV_per_magnetic_atom": 0}, {"order": "spins opposed in 1/4 of the Ru–Ru pairs at 2.89 Å and none at 10.84 Å (0.8 μB on Ru)", "energy_meV_per_magnetic_atom": 33}, {"order": "spins opposed in 1/4 of the Ru–Ru pairs at 2.89 Å and all at 10.84 Å (0.7 μB on Ru)", "energy_meV_per_magnetic_atom": 34}]}, "structure": {"origin_choice": 2, "cell": {"a": 4.083, "c": 10.837}, "sites": [["Ca", "2c", 0.25, 0.25, 0.2492], ["Ru", "2a", 0.75, 0.25, 0], ["Ir", "2c", 0.25, 0.25, 0.6327], ["Ga", "2b", 0.75, 0.25, 0.5], ["Ga", "2c", 0.25, 0.25, 0.862]], "relaxed_in": "r²SCAN", "starting_structure": "a calculated one from the Open Quantum Materials Database"}, "ground_state": {"method": "r²SCAN", "program": "dft", "energy_above_hull_meV_per_atom": 83}, "notes_on_the_results": {"notes": ["By their coarse meshes of k-points, the list's energies can be several meV off.", "The polarisation is averaged over about 0.1 eV, and is negative since it favours the minority spin.", "The magnetic order is undecided, since the lowest states are too close to rank with confidence. One of them has opposed spins and no net moment, and the values are for another.", "This is the lowest state found from 11 collinear starts. The list's distances and energies, per Ru, are from rougher runs with fewer k-points, on the structure relaxed from parallel spins. With the full k-points, and relaxed only where that promised a gain, the best other state lies 2.2 meV per Ru higher. The list leaves out further states, from +51 up."]}}